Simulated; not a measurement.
{"material": "amorphous Mg₀.₈Hf₀.₂O₀.₈₇N₀.₂₂ on Ge", "family": "amorphous insulators on silicon, germanium and other cubic channels", "design": {"channel": "Ge", "host": "Mg", "guest": "Hf", "share": 0.2, "nitrogen": 0.2}, "what": "one periodic stack of amorphous Mg₀.₈Hf₀.₂O₀.₈₇N₀.₂₂ and Ge(001), with two interfaces", "formula": "Hf15Mg60Ge88N20O76", "method": "A stack is periodic, with two abrupt interfaces on Ge(001), and has no native oxide, interlayer, hydrogen or fixed charge. The insulator has just enough extra anions to take the electrons of the faces' cut bonds. The insulator was melted and quenched between the faces by the learned potential PET-MAD, with every mass set to 25 u, under restraints that keep the channel whole, its back bonds free of anions, the anions apart and the film unpolarised. Then r²SCAN relaxed it for up to about eight steps at one k-point, with the channel's inner planes held, and lined up the two sides by the potentials at their atoms. The insulator's edges are medians over 6 cells of the glass alone, which PET-MAD quenched and r²SCAN relaxed. They are from PBE0 with 1/ε∞ of exact exchange, in one snapshot of PET-MAD's zero-point and 300 K vibrations. The channel's edges are HSE06's at r²SCAN's lattice, with the valence edge raised as spin–orbit coupling raises r²SCAN's. The code is our DFT code, but for the channel's lattice and spin–orbit shift and the glass's ε∞, which are VASP's.", "check_against_measurements": {"summary": "This method failed its check, against internal photoemission from one group on 12 channels and photoemission from seven groups on silicon. Between channels, a change in the insulator's conduction edge over the channel's valence edge was 0.68 eV off (root mean square), where 0.5 was allowed and predicting no change gives 0.70. A change of insulator was 0.69 eV off for electrons, against 0.64, and 0.87 for holes, against 0.92. Without silica, both were about twice as far off as predicting no change. Against internal photoemission, the conduction edges of insulators other than silica lay 0.5 eV too low on silicon, on average, and 0.5 eV too high on germanium. Barriers for holes were 0.7 eV too high on average, and Al₂O₃'s and HfO₂'s on silicon 0.9 to 2.3 eV too high. Nine of the alloy channels weren't compared, SiGe among them. The channel's gap, which the barrier for electrons subtracts, is unchecked, as are the density, the permittivity and the bonds.", "properties": {}}, "caveats": ["The potential feels no long-range field, and it sets where the ions near the interface end up, and so the interface's dipole. Melting eight pairs again in r²SCAN moved their mean barriers by up to 0.7 eV, and the standard errors leave that out.", "A stack has a gap if r²SCAN gives it over 0.3 eV at its one k-point. The others are averaged in, and the mean is unsound if they are the majority.", "By our own rule, a cell is partly crystallised if its cations' strongest Bragg peak is over half a perfect crystal's. Glassy ones have 0.15 to 0.4 of it, and some lie between.", "The hybrid's gaps of these glasses can miss those of real films by about 2 eV either way. Silica's is 9.9 eV against a measured 8.9 (Afanas'ev and Stesmans, 2000)."], "this_stack": {"electron_barrier_ev": 1.625, "hole_barrier_ev": 1.996, "r2scan_gap_at_one_k_point_ev": 0.846}, "mean_of_all_stacks": {"electron_barrier_ev": 1.945, "hole_barrier_ev": 1.674, "percent_with_a_gap": 50.0}, "partly_crystallised": false, "strongest_bragg_peak_of_the_cations": 0.183, "mean_atom_of_the_channel_faces": {"bonds_to_insulator_anions": 2.0, "bonds_to_insulator_cations": 0.188, "bonds_along_the_face": 0.0, "share_with_under_four_bonds": 0.0}, "largest_force_left_ev_angstrom": 0.102, "quench_ps": 14.1, "structure_from_learned_potential": {"lattice_angstrom": [[11.361, 0.0, 0.0], [0.0, 11.361, 0.0], [0.0, 0.0, 32.758]], "sites_fractional": [["Ge", 0.0345, 0.0167, 0.4314], ["Ge", 0.227, 0.232, 0.4314], ["Ge", 0.9659, 0.4949, 0.4357], ["Ge", 0.2669, 0.775, 0.4362], ["Ge", 0.4703, 0.0026, 0.4277], ["Ge", 0.7499, 0.2758, 0.4379], ["Ge", 0.5336, 0.5286, 0.4373], ["Ge", 0.7207, 0.7426, 0.4374], ["Ge", 0.1107, 0.3775, 0.3933], ["Ge", 0.3666, 0.139, 0.3839], ["Ge", 0.1272, 0.8707, 0.3885], ["Ge", 0.3779, 0.6264, 0.3957], ["Ge", 0.624, 0.3848, 0.3889], ["Ge", 0.876, 0.132, 0.3958], ["Ge", 0.6201, 0.8797, 0.3915], ["Ge", 0.8682, 0.6409, 0.3924], ["Ge", 0.9959, 0.2504, 0.3478], ["Ge", 0.2487, 0.9993, 0.3452], ["Ge", 0.9996, 0.749, 0.3471], ["Ge", 0.2481, 0.5004, 0.3511], ["Ge", 0.5049, 0.2559, 0.3456], ["Ge", 0.7525, 0.0048, 0.35], ["Ge", 0.4973, 0.7497, 0.3481], ["Ge", 0.7543, 0.5055, 0.3472], ["Ge", 0.125, 0.125, 0.3035], ["Ge", 0.375, 0.375, 0.3035], ["Ge", 0.125, 0.625, 0.3035], ["Ge", 0.375, 0.875, 0.3035], ["Ge", 0.625, 0.125, 0.3035], ["Ge", 0.875, 0.375, 0.3035], ["Ge", 0.625, 0.625, 0.3035], ["Ge", 0.875, 0.875, 0.3035], ["Ge", 0.0, 0.0, 0.2601], ["Ge", 0.25, 0.25, 0.2601], ["Ge", 0.0, 0.5, 0.2601], ["Ge", 0.25, 0.75, 0.2601], ["Ge", 0.5, 0.0, 0.2601], ["Ge", 0.75, 0.25, 0.2601], ["Ge", 0.5, 0.5, 0.2601], ["Ge", 0.75, 0.75, 0.2601], ["Ge", 0.125, 0.375, 0.2168], ["Ge", 0.375, 0.125, 0.2168], ["Ge", 0.125, 0.875, 0.2168], ["Ge", 0.375, 0.625, 0.2168], ["Ge", 0.625, 0.375, 0.2168], ["Ge", 0.875, 0.125, 0.2168], ["Ge", 0.625, 0.875, 0.2168], ["Ge", 0.875, 0.625, 0.2168], ["Ge", 0.0, 0.25, 0.1734], ["Ge", 0.25, 0.0, 0.1734], ["Ge", 0.0, 0.75, 0.1734], ["Ge", 0.25, 0.5, 0.1734], ["Ge", 0.5, 0.25, 0.1734], ["Ge", 0.75, 0.0, 0.1734], ["Ge", 0.5, 0.75, 0.1734], ["Ge", 0.75, 0.5, 0.1734], ["Ge", 0.125, 0.125, 0.1301], ["Ge", 0.375, 0.375, 0.1301], ["Ge", 0.125, 0.625, 0.1301], ["Ge", 0.375, 0.875, 0.1301], ["Ge", 0.625, 0.125, 0.1301], ["Ge", 0.875, 0.375, 0.1301], ["Ge", 0.625, 0.625, 0.1301], ["Ge", 0.875, 0.875, 0.1301], ["Ge", 0.0091, 0.9895, 0.0869], ["Ge", 0.2535, 0.2502, 0.084], ["Ge", 0.9976, 0.5054, 0.0858], ["Ge", 0.2564, 0.7525, 0.0831], ["Ge", 0.5001, 0.9944, 0.0859], ["Ge", 0.758, 0.2485, 0.088], ["Ge", 0.5024, 0.5028, 0.0846], ["Ge", 0.7536, 0.7522, 0.0855], ["Ge", 0.133, 0.3932, 0.0428], ["Ge", 0.3816, 0.1182, 0.0396], ["Ge", 0.1371, 0.8828, 0.037], ["Ge", 0.3896, 0.6372, 0.0377], ["Ge", 0.6557, 0.3932, 0.0457], ["Ge", 0.8913, 0.1232, 0.0477], ["Ge", 0.6232, 0.87, 0.0417], ["Ge", 0.8917, 0.6436, 0.0406], ["Ge", 0.0347, 0.2355, 0.0064], ["Ge", 0.2362, 0.0265, 0.9879], ["Ge", 0.0456, 0.734, 0.9919], ["Ge", 0.2402, 0.5329, 0.9958], ["Ge", 0.5379, 0.2475, 0.011], ["Ge", 0.7359, 0.0272, 0.0085], ["Ge", 0.5415, 0.7275, 0.9878], ["Ge", 0.7632, 0.532, 0.9954], ["Mg", 0.8189, 0.5252, 0.5832], ["Mg", 0.6616, 0.4299, 0.7614], ["Hf", 0.0378, 0.529, 0.7615], ["N", 0.5741, 0.3177, 0.6262], ["O", 0.1643, 0.1737, 0.8178], ["N", 0.6857, 0.2516, 0.4894], ["N", 0.1649, 0.096, 0.4519], ["Mg", 0.4976, 0.4786, 0.9483], ["Hf", 0.5172, 0.5689, 0.5851], ["N", 0.8378, 0.9203, 0.6126], ["Mg", 0.1153, 0.3482, 0.8392], ["O", 0.7332, 0.1492, 0.6641], ["O", 0.4941, 0.3032, 0.9598], ["Mg", 0.478, 0.879, 0.5703], ["Mg", 0.208, 0.5768, 0.9061], ["N", 0.2114, 0.1387, 0.7271], ["Mg", 0.5028, 0.4426, 0.6638], ["O", 0.8463, 0.4017, 0.5422], ["O", 0.7699, 0.9596, 0.9627], ["O", 0.7725, 0.934, 0.8838], ["O", 0.9936, 0.0572, 0.8971], ["Mg", 0.769, 0.211, 0.7177], ["O", 0.3447, 0.6807, 0.6886], ["Mg", 0.2967, 0.743, 0.5368], ["N", 0.0403, 0.3417, 0.8935], ["O", 0.9835, 0.416, 0.8065], ["Mg", 0.6381, 0.9206, 0.9231], ["O", 0.3789, 0.5032, 0.6136], ["O", 0.3143, 0.4655, 0.9508], ["Hf", 0.2505, 0.0135, 0.5867], ["O", 0.7381, 0.0603, 0.7431], ["O", 0.3113, 0.1614, 0.6168], ["Mg", 0.5312, 0.7079, 0.6875], ["O", 0.1357, 0.4056, 0.7312], ["N", 0.7726, 0.8486, 0.7873], ["Mg", 0.2499, 0.292, 0.5342], ["O", 0.3249, 0.9134, 0.5412], ["O", 0.7282, 0.5685, 0.7891], ["Mg", 0.0725, 0.6824, 0.5159], ["O", 0.8425, 0.4048, 0.4547], ["O", 0.0844, 0.9704, 0.5926], ["Mg", 0.8965, 0.9294, 0.926], ["O", 0.9829, 0.7984, 0.9468], ["Mg", 0.379, 0.0637, 0.7412], ["O", 0.3711, 0.3763, 0.698], ["N", 0.6412, 0.624, 0.4623], ["Mg", 0.573, 0.2058, 0.677], ["Hf", 0.6519, 0.8997, 0.7398], ["Mg", 0.6961, 0.4537, 0.5017], ["O", 0.3361, 0.8234, 0.8706], ["Mg", 0.3125, 0.0233, 0.494], ["O", 0.638, 0.4979, 0.7017], ["Mg", 0.6439, 0.7153, 0.5219], ["Mg", 0.6124, 0.089, 0.5123], ["Mg", 0.4507, 0.4481, 0.8499], ["N", 0.9196, 0.564, 0.7126], ["Mg", 0.0796, 0.097, 0.5068], ["Hf", 0.8105, 0.7027, 0.7564], ["O", 0.3067, 0.9124, 0.7625], ["Mg", 0.0856, 0.7375, 0.8173], ["O", 0.179, 0.6758, 0.5746], ["O", 0.1313, 0.5111, 0.6529], ["Mg", 0.7148, 0.5692, 0.9077], ["N", 0.1733, 0.6383, 0.7699], ["O", 0.6683, 0.556, 0.5514], ["O", 0.7468, 0.2244, 0.8993], ["Mg", 0.3888, 0.9656, 0.9049], ["Hf", 0.3505, 0.2016, 0.8406], ["N", 0.1713, 0.1779, 0.9783], ["Mg", 0.1689, 0.0018, 0.7763], ["O", 0.5261, 0.9838, 0.7732], ["O", 0.498, 0.2863, 0.8616], ["Mg", 0.7039, 0.9827, 0.5797], ["O", 0.0218, 0.5413, 0.4846], ["O", 0.8188, 0.6735, 0.876], ["Mg", 0.6, 0.186, 0.9288], ["O", 0.1145, 0.9076, 0.8299], ["Mg", 0.67, 0.318, 0.8537], ["O", 0.2942, 0.297, 0.4745], ["O", 0.6057, 0.277, 0.7298], ["O", 0.0704, 0.2468, 0.6574], ["Mg", 0.0086, 0.4052, 0.5197], ["Hf", 0.4679, 0.2162, 0.5914], ["O", 0.475, 0.0888, 0.4757], ["O", 0.5958, 0.6299, 0.6352], ["Mg", 0.2935, 0.7464, 0.743], ["O", 0.7142, 0.285, 0.7981], ["N", 0.6127, 0.8802, 0.6752], ["Mg", 0.996, 0.8801, 0.6999], ["O", 0.9879, 0.2367, 0.5057], ["O", 0.0815, 0.7863, 0.6563], ["N", 0.6254, 0.592, 0.9738], ["O", 0.2657, 0.2197, 0.8978], ["Mg", 0.8202, 0.0909, 0.871], ["N", 0.5607, 0.7764, 0.842], ["O", 0.0196, 0.9884, 0.7478], ["O", 0.9516, 0.2373, 0.9591], ["O", 0.4547, 0.6967, 0.5513], ["Mg", 0.046, 0.0592, 0.8397], ["O", 0.213, 0.732, 0.4847], ["Mg", 0.7406, 0.8062, 0.8462], ["Hf", 0.0427, 0.1431, 0.7081], ["Hf", 0.7848, 0.5428, 0.6699], ["Mg", 0.1684, 0.8494, 0.8865], ["Mg", 0.8645, 0.9006, 0.5116], ["Hf", 0.9653, 0.8059, 0.601], ["O", 0.6412, 0.823, 0.5696], ["O", 0.7769, 0.0474, 0.5294], ["O", 0.3364, 0.5747, 0.8648], ["O", 0.5477, 0.5332, 0.8934], ["O", 0.4194, 0.3031, 0.5437], ["N", 0.5089, 0.789, 0.9381], ["Mg", 0.2072, 0.514, 0.5983], ["Mg", 0.7536, 0.2761, 0.6256], ["O", 0.6497, 0.1523, 0.9887], ["O", 0.5274, 0.0448, 0.918], ["O", 0.7425, 0.819, 0.484], ["N", 0.8632, 0.4138, 0.6389], ["Mg", 0.4745, 0.9703, 0.6543], ["O", 0.7825, 0.4366, 0.8705], ["Mg", 0.8869, 0.2724, 0.794], ["N", 0.8475, 0.5036, 0.9491], ["O", 0.9264, 0.2571, 0.7338], ["Hf", 0.4646, 0.7011, 0.8851], ["O", 0.8981, 0.1151, 0.8189], ["O", 0.2226, 0.1198, 0.5372], ["Mg", 0.2955, 0.2149, 0.6766], ["Mg", 0.9517, 0.0624, 0.6158], ["O", 0.4394, 0.1064, 0.6867], ["O", 0.4018, 0.7119, 0.7873], ["Mg", 0.6025, 0.1558, 0.7753], ["Hf", 0.8337, 0.2216, 0.5299], ["O", 0.4143, 0.2032, 0.7803], ["Mg", 0.0136, 0.396, 0.6849], ["Hf", 0.0958, 0.1889, 0.9184], ["Mg", 0.9566, 0.6598, 0.9114], ["O", 0.8343, 0.8259, 0.7085], ["N", 0.8624, 0.6628, 0.6244], ["Mg", 0.8499, 0.5493, 0.8321], ["N", 0.542, 0.0621, 0.5731], ["O", 0.9446, 0.6581, 0.7957], ["Mg", 0.2518, 0.7536, 0.6407], ["O", 0.9895, 0.9702, 0.4811], ["O", 0.1253, 0.3879, 0.5644], ["O", 0.8838, 0.201, 0.5893], ["Mg", 0.7082, 0.7795, 0.6245], ["O", 0.275, 0.3793, 0.8157], ["N", 0.1418, 0.6266, 0.9658], ["Mg", 0.0138, 0.6304, 0.6623], ["O", 0.2365, 0.9717, 0.9357], ["O", 0.959, 0.0282, 0.673], ["O", 0.0995, 0.6864, 0.877], ["Mg", 0.2555, 0.508, 0.6958], ["O", 0.351, 0.8914, 0.6213], ["Hf", 0.4231, 0.8757, 0.8136], ["Mg", 0.2163, 0.2784, 0.7657], ["Mg", 0.7813, 0.9805, 0.6701], ["Mg", 0.3215, 0.2877, 0.9491], ["Mg", 0.5635, 0.6454, 0.7911], ["Mg", 0.3078, 0.5658, 0.8033], ["Mg", 0.8684, 0.9936, 0.7771], ["Hf", 0.8749, 0.355, 0.9162], ["O", 0.6204, 0.7208, 0.7397], ["Mg", 0.4661, 0.2842, 0.4865], ["O", 0.52, 0.4418, 0.4813], ["O", 0.3798, 0.0324, 0.8445], ["O", 0.9524, 0.7774, 0.5411], ["O", 0.3649, 0.8978, 0.4514], ["Mg", 0.4525, 0.3488, 0.7502], ["O", 0.4954, 0.4769, 0.7897], ["Mg", 0.0066, 0.3233, 0.6071]]}, "structure_after_r2scan": {"lattice_angstrom": [[11.361, 0.0, 0.0], [0.0, 11.361, 0.0], [0.0, 0.0, 32.758]], "sites_fractional": [["Ge", 0.03, 0.01, 0.4302], ["Ge", 0.2203, 0.2248, 0.432], ["Ge", 0.9597, 0.4872, 0.4351], ["Ge", 0.2592, 0.7687, 0.4342], ["Ge", 0.4625, 0.9949, 0.4267], ["Ge", 0.7462, 0.2675, 0.4373], ["Ge", 0.5285, 0.5194, 0.4357], ["Ge", 0.7126, 0.7354, 0.4369], ["Ge", 0.1072, 0.3726, 0.3937], ["Ge", 0.3624, 0.1368, 0.3843], ["Ge", 0.1232, 0.8677, 0.3871], ["Ge", 0.3743, 0.6221, 0.3954], ["Ge", 0.6222, 0.3785, 0.3885], ["Ge", 0.8741, 0.1276, 0.3956], ["Ge", 0.6164, 0.876, 0.3914], ["Ge", 0.8652, 0.6376, 0.393], ["Ge", 0.9935, 0.2475, 0.3473], ["Ge", 0.2466, 0.9972, 0.3446], ["Ge", 0.9961, 0.7451, 0.3461], ["Ge", 0.2453, 0.4972, 0.3505], ["Ge", 0.5019, 0.2522, 0.3451], ["Ge", 0.75, 0.0016, 0.3494], ["Ge", 0.4941, 0.7469, 0.3477], ["Ge", 0.7522, 0.5021, 0.3471], ["Ge", 0.125, 0.125, 0.3035], ["Ge", 0.375, 0.375, 0.3035], ["Ge", 0.125, 0.625, 0.3035], ["Ge", 0.375, 0.875, 0.3035], ["Ge", 0.625, 0.125, 0.3035], ["Ge", 0.875, 0.375, 0.3035], ["Ge", 0.625, 0.625, 0.3035], ["Ge", 0.875, 0.875, 0.3035], ["Ge", 0.0, 0.0, 0.2601], ["Ge", 0.25, 0.25, 0.2601], ["Ge", 0.0, 0.5, 0.2601], ["Ge", 0.25, 0.75, 0.2601], ["Ge", 0.5, 0.0, 0.2601], ["Ge", 0.75, 0.25, 0.2601], ["Ge", 0.5, 0.5, 0.2601], ["Ge", 0.75, 0.75, 0.2601], ["Ge", 0.125, 0.375, 0.2168], ["Ge", 0.375, 0.125, 0.2168], ["Ge", 0.125, 0.875, 0.2168], ["Ge", 0.375, 0.625, 0.2168], ["Ge", 0.625, 0.375, 0.2168], ["Ge", 0.875, 0.125, 0.2168], ["Ge", 0.625, 0.875, 0.2168], ["Ge", 0.875, 0.625, 0.2168], ["Ge", 0.0, 0.25, 0.1734], ["Ge", 0.25, 0.0, 0.1734], ["Ge", 0.0, 0.75, 0.1734], ["Ge", 0.25, 0.5, 0.1734], ["Ge", 0.5, 0.25, 0.1734], ["Ge", 0.75, 0.0, 0.1734], ["Ge", 0.5, 0.75, 0.1734], ["Ge", 0.75, 0.5, 0.1734], ["Ge", 0.125, 0.125, 0.1301], ["Ge", 0.375, 0.375, 0.1301], ["Ge", 0.125, 0.625, 0.1301], ["Ge", 0.375, 0.875, 0.1301], ["Ge", 0.625, 0.125, 0.1301], ["Ge", 0.875, 0.375, 0.1301], ["Ge", 0.625, 0.625, 0.1301], ["Ge", 0.875, 0.875, 0.1301], ["Ge", 0.0062, 0.99, 0.0875], ["Ge", 0.2523, 0.2481, 0.0848], ["Ge", 0.9974, 0.5042, 0.0863], ["Ge", 0.2548, 0.7512, 0.084], ["Ge", 0.4982, 0.9939, 0.0863], ["Ge", 0.7559, 0.2477, 0.0885], ["Ge", 0.5027, 0.5006, 0.0851], ["Ge", 0.7527, 0.752, 0.0859], ["Ge", 0.1279, 0.3854, 0.0435], ["Ge", 0.3764, 0.1149, 0.0401], ["Ge", 0.1302, 0.8766, 0.0383], ["Ge", 0.3858, 0.6321, 0.039], ["Ge", 0.6499, 0.3865, 0.0451], ["Ge", 0.883, 0.1184, 0.0479], ["Ge", 0.6176, 0.8654, 0.0422], ["Ge", 0.8849, 0.6367, 0.0409], ["Ge", 0.0264, 0.2286, 0.0078], ["Ge", 0.2281, 0.0194, 0.9901], ["Ge", 0.0389, 0.7265, 0.9931], ["Ge", 0.2342, 0.5266, 0.9985], ["Ge", 0.5335, 0.2386, 0.0108], ["Ge", 0.7289, 0.0211, 0.0086], ["Ge", 0.5338, 0.72, 0.9887], ["Ge", 0.7556, 0.5238, 0.9964], ["Mg", 0.8068, 0.5079, 0.5832], ["Mg", 0.6511, 0.4117, 0.7615], ["Hf", 0.028, 0.51, 0.7622], ["N", 0.5665, 0.2946, 0.6267], ["O", 0.1551, 0.1559, 0.8194], ["N", 0.6811, 0.2402, 0.4887], ["N", 0.1608, 0.0862, 0.4512], ["Mg", 0.4887, 0.4692, 0.9508], ["Hf", 0.5054, 0.554, 0.5837], ["N", 0.8271, 0.9023, 0.6123], ["Mg", 0.1061, 0.3308, 0.8406], ["O", 0.7254, 0.1279, 0.6656], ["O", 0.484, 0.2937, 0.9604], ["Mg", 0.4682, 0.8639, 0.5695], ["Mg", 0.1978, 0.5599, 0.9085], ["N", 0.2017, 0.1182, 0.7284], ["Mg", 0.4946, 0.4234, 0.6626], ["O", 0.8405, 0.3878, 0.5422], ["O", 0.763, 0.9479, 0.9637], ["O", 0.7621, 0.9201, 0.8849], ["O", 0.9851, 0.0433, 0.899], ["Mg", 0.76, 0.19, 0.7189], ["O", 0.3357, 0.6597, 0.6907], ["Mg", 0.2862, 0.7277, 0.5347], ["N", 0.027, 0.3263, 0.8946], ["O", 0.9754, 0.3955, 0.8072], ["Mg", 0.629, 0.9098, 0.9248], ["O", 0.3689, 0.4863, 0.6122], ["O", 0.3053, 0.4567, 0.9534], ["Hf", 0.2406, 0.9955, 0.5865], ["O", 0.7274, 0.0413, 0.7454], ["O", 0.3056, 0.1394, 0.6174], ["Mg", 0.5252, 0.6827, 0.6889], ["O", 0.1279, 0.3883, 0.7313], ["N", 0.7636, 0.8286, 0.7886], ["Mg", 0.2431, 0.277, 0.535], ["O", 0.3151, 0.8976, 0.5407], ["O", 0.7171, 0.5478, 0.7903], ["Mg", 0.0642, 0.6684, 0.5155], ["O", 0.836, 0.3978, 0.4535], ["O", 0.0756, 0.952, 0.5924], ["Mg", 0.8874, 0.9158, 0.9267], ["O", 0.9756, 0.7852, 0.9471], ["Mg", 0.3688, 0.0441, 0.7431], ["O", 0.3638, 0.3555, 0.6975], ["N", 0.6348, 0.6146, 0.461], ["Mg", 0.564, 0.1841, 0.6777], ["Hf", 0.642, 0.8805, 0.7401], ["Mg", 0.6882, 0.441, 0.5004], ["O", 0.3244, 0.806, 0.8728], ["Mg", 0.3064, 0.0102, 0.4938], ["O", 0.6271, 0.4849, 0.7014], ["Mg", 0.635, 0.7019, 0.5212], ["Mg", 0.6068, 0.076, 0.5112], ["Mg", 0.439, 0.429, 0.852], ["N", 0.9116, 0.5445, 0.7127], ["Mg", 0.0729, 0.0837, 0.5061], ["Hf", 0.798, 0.6833, 0.7572], ["O", 0.296, 0.8915, 0.7642], ["Mg", 0.0726, 0.7169, 0.8189], ["O", 0.1645, 0.6503, 0.5677], ["O", 0.1223, 0.4914, 0.6514], ["Mg", 0.7046, 0.5556, 0.9083], ["N", 0.1616, 0.6195, 0.7724], ["O", 0.6579, 0.5398, 0.5505], ["O", 0.7361, 0.2094, 0.8995], ["Mg", 0.379, 0.9473, 0.907], ["Hf", 0.3404, 0.1839, 0.8419], ["N", 0.1619, 0.17, 0.9802], ["Mg", 0.1572, 0.9812, 0.7767], ["O", 0.5157, 0.9623, 0.7746], ["O", 0.4898, 0.2669, 0.8648], ["Mg", 0.6957, 0.9644, 0.5781], ["O", 0.0165, 0.527, 0.4842], ["O", 0.8089, 0.6589, 0.8769], ["Mg", 0.5803, 0.1783, 0.9255], ["O", 0.1021, 0.8875, 0.8317], ["Mg", 0.6613, 0.3044, 0.8536], ["O", 0.2859, 0.2871, 0.4758], ["O", 0.5963, 0.2589, 0.7304], ["O", 0.0602, 0.2267, 0.6578], ["Mg", 0.0024, 0.3907, 0.5193], ["Hf", 0.4603, 0.1971, 0.5909], ["O", 0.4683, 0.0777, 0.4751], ["O", 0.5828, 0.6106, 0.6342], ["Mg", 0.2835, 0.7245, 0.7453], ["O", 0.7063, 0.2658, 0.7988], ["N", 0.6023, 0.858, 0.6759], ["Mg", 0.9836, 0.8585, 0.7003], ["O", 0.979, 0.222, 0.5047], ["O", 0.0722, 0.7664, 0.6563], ["N", 0.6169, 0.5839, 0.9755], ["O", 0.2539, 0.2093, 0.8992], ["Mg", 0.8103, 0.0764, 0.8716], ["N", 0.5492, 0.7585, 0.8436], ["O", 0.0091, 0.9667, 0.7482], ["O", 0.941, 0.2259, 0.9609], ["O", 0.4431, 0.6817, 0.5503], ["Mg", 0.0384, 0.0412, 0.8415], ["O", 0.2024, 0.7252, 0.4821], ["Mg", 0.7293, 0.7912, 0.8476], ["Hf", 0.0336, 0.1222, 0.7082], ["Hf", 0.7776, 0.5241, 0.6701], ["Mg", 0.1567, 0.8283, 0.8876], ["Mg", 0.8594, 0.8887, 0.5103], ["Hf", 0.9528, 0.788, 0.6006], ["O", 0.6301, 0.8056, 0.5697], ["O", 0.7715, 0.034, 0.5288], ["O", 0.3255, 0.5565, 0.8671], ["O", 0.5376, 0.517, 0.8953], ["O", 0.4137, 0.2901, 0.5442], ["N", 0.4994, 0.7781, 0.9388], ["Mg", 0.1972, 0.4979, 0.5964], ["Mg", 0.746, 0.2549, 0.6269], ["O", 0.6421, 0.1435, 0.9876], ["O", 0.5157, 0.0309, 0.9194], ["O", 0.7325, 0.8104, 0.4838], ["N", 0.8538, 0.3938, 0.6397], ["Mg", 0.4623, 0.9469, 0.6565], ["O", 0.7724, 0.4221, 0.8718], ["Mg", 0.8791, 0.2527, 0.7946], ["N", 0.8384, 0.4927, 0.9498], ["O", 0.9182, 0.2365, 0.7345], ["Hf", 0.4533, 0.6845, 0.8867], ["O", 0.8908, 0.0962, 0.82], ["O", 0.2151, 0.1049, 0.5374], ["Mg", 0.2877, 0.1926, 0.6774], ["Mg", 0.9424, 0.0441, 0.616], ["O", 0.4307, 0.0845, 0.6885], ["O", 0.3904, 0.6912, 0.7899], ["Mg", 0.5931, 0.1371, 0.7764], ["Hf", 0.8272, 0.2083, 0.5299], ["O", 0.4057, 0.1841, 0.7819], ["Mg", 0.0017, 0.3749, 0.6861], ["Hf", 0.085, 0.1762, 0.9203], ["Mg", 0.9443, 0.6429, 0.9133], ["O", 0.8211, 0.8066, 0.7093], ["N", 0.8513, 0.6445, 0.6243], ["Mg", 0.8391, 0.533, 0.8331], ["N", 0.5349, 0.0463, 0.5707], ["O", 0.9327, 0.6378, 0.7962], ["Mg", 0.2454, 0.7403, 0.6455], ["O", 0.9843, 0.9573, 0.4792], ["O", 0.1163, 0.3682, 0.5645], ["O", 0.8761, 0.1842, 0.5893], ["Mg", 0.6957, 0.7607, 0.6243], ["O", 0.2666, 0.3602, 0.8176], ["N", 0.1367, 0.6193, 0.9686], ["Mg", 0.0051, 0.61, 0.6615], ["O", 0.2299, 0.9597, 0.9391], ["O", 0.9516, 0.0064, 0.6731], ["O", 0.0877, 0.6657, 0.8788], ["Mg", 0.2459, 0.4843, 0.6943], ["O", 0.3398, 0.8733, 0.6217], ["Hf", 0.4117, 0.8572, 0.815], ["Mg", 0.2034, 0.2593, 0.7668], ["Mg", 0.7716, 0.9591, 0.6699], ["Mg", 0.3098, 0.2786, 0.9507], ["Mg", 0.5523, 0.6251, 0.7929], ["Mg", 0.2958, 0.5468, 0.8057], ["Mg", 0.8596, 0.974, 0.7784], ["Hf", 0.8623, 0.3404, 0.9177], ["O", 0.6088, 0.7025, 0.742], ["Mg", 0.4585, 0.2739, 0.4866], ["O", 0.5132, 0.4305, 0.4793], ["O", 0.3681, 0.0145, 0.846], ["O", 0.9412, 0.7633, 0.5406], ["O", 0.3595, 0.8885, 0.4501], ["Mg", 0.4419, 0.3291, 0.7507], ["O", 0.486, 0.4555, 0.7913], ["Mg", 0.9982, 0.3071, 0.6078]]}, "definitions": "The barrier for holes is the channel's valence edge less the insulator's, and that for electrons is the insulator's conduction edge less the channel's. By our own rule, the glass's valence edge passes over one filled level for every 20 anions, which in oxides usually puts it 0.2 to 0.7 eV under the highest, and with nitrogen can put it further. Its conduction edge passes over up to as many empty levels that are spread over fewer than ten atoms.", "run_times": ["r²SCAN and HSE06 on the channel's crystal in our DFT code (8 atoms): 44 s on 16 vCPUs (Intel Xeon).", "melt, quench and vibrations of the glass with PET-MAD, 6 runs (125 atoms): 2,542 to 2,784 s each on 4 vCPUs (AMD EPYC).", "r²SCAN relaxation of the glass in our DFT code, 6 runs (125 atoms): 129 to 485 s each on 16 vCPUs (AMD EPYC).", "levels of the glass in our DFT code, once with HSE06 and twice with dielectric-dependent PBE0, 6 runs (125 atoms): 447 to 777 s each on 16 vCPUs (AMD EPYC, Intel Xeon).", "melt and quench of the insulator on the channel with PET-MAD, 10 runs (259 atoms): 1,091 to 1,619 s each on 16 vCPUs (AMD EPYC).", "r²SCAN relaxation of the stack in our DFT code, 10 runs (259 atoms): 233 to 690 s each on 16 vCPUs (AMD EPYC, Intel Xeon)."]}